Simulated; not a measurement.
{"formula": "UHICl", "space_group": "R3m", "property": "magnetic ground state among collinear orders", "method": {"name": "r²SCAN+rVV10", "program": "dft", "known_error": "On compounds of Ce, Yb and the actinides in our tests, it told rightly whether a magnet has a net moment or is an antiferromagnet in 29 of 41, and gave moments to 30 of 43 that have no magnetic order. Its competing phases and elements may have used any of our builds. Put on one zero, their energies agreed within 0.13 meV per atom in nine of ten, but about one magnetic run in fifty ended in another state."}, "notes": ["The moments are spins alone, and a site's is that within a sphere whose radius is about 0.4 of its atom's shortest bond.", "The values with spin–orbit coupling rest on a further run, with no atom moved and the spins started along c. All the others leave it out. A small change in an actinide's spin doesn't show that the coupling matters little.", "A partly filled 5f shell has several states in r²SCAN, and a calculation can end in one that is up to 0.1 eV per atom above the lowest, with another gap and another ranking of the magnetic orders.", "The moments on uranium are the spins alone, without the orbital moment, which opposes the spin and is usually as large or larger. The real moments on uranium, and their order, may be quite different, or they may vanish.", "The fillings of the 5f orbitals in these states weren't compared, so some of the difference between them may not be a coupling of the spins.", "r²SCAN puts the filled 5f levels of uranium too high and the empty ones too low, so the real gap may be much wider than r²SCAN's, as it was by 1.5 to 2 eV in our tests of three dioxides.", "With spin–orbit coupling a gap in r²SCAN+rVV10 is usually too narrow, so it needn't be nearer the real one than the gap without."], "caution": "Some of these results are doubtful; see the notes after them.", "values": {"magnetic_order": "antiferromagnetic", "kind_of_order_is_decided_in_this_method": true, "net_moment_μB_per_formula_unit": 0.0, "site_moments_μB": {"U": [2.33, -2.33]}, "with_spin_orbit": {"sizes_of_spin_moments_μB": {"U": 2.21}}, "without_it_on_the_same_k_points": {"sizes_of_spin_moments_μB": {"U": 2.33}}, "list_of_orders": [{"order": "the ground state's order (spins opposed in 2/3 of the U–U pairs at 4.02 Å, 1/3 at 6.96 Å and 1/3 at 7.49 Å)", "energy_meV_per_magnetic_atom": -19.7}, {"order": "spins opposed in 2/3 of the U–U pairs at 4.02 Å, 2/3 at 6.96 Å and 2/3 at 7.49 Å", "energy_meV_per_magnetic_atom": -18.5}, {"order": "spins opposed in 2/3 of the U–U pairs at 4.02 Å, 2/3 at 6.96 Å and 1/3 at 7.49 Å", "energy_meV_per_magnetic_atom": -18.5}, {"order": "parallel spins", "energy_meV_per_magnetic_atom": 0}]}, "structure": {"cell": {"a": 4.012, "c": 21.362}, "sites": [["U", "3a", 0, 0, 0], ["H", "3a", 0, 0, 0.3361], ["I", "3a", 0, 0, 0.7702], ["Cl", "3a", 0, 0, 0.5856]], "relaxed_in": "r²SCAN+rVV10", "starting_structure": "a calculated one from the Alexandria database"}, "ground_state": {"method": "r²SCAN+rVV10", "program": "dft", "energy_above_hull_meV_per_atom": 15}, "notes_on_the_results": {"notes": ["By their coarse meshes of k-points, the list's energies can be several meV off.", "Spins are opposed in 2/3 of the U–U pairs at 4.01 Å. The spins form (110) layers 2.0 Å apart, two up and two down.", "This is the lowest state found from ten collinear starts. The list's distances and energies, per U, are from rougher runs with fewer k-points, on the structure relaxed from parallel spins. With the two compared states relaxed and with the full k-points, this state lies 21 meV per U below parallel spins. The list leaves out further states, from +0.2 up."]}}